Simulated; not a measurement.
{"formula": "Ta2NiS4", "space_group": "P-3m1", "property": "relaxed structure and formation energy", "method": {"name": "r²SCAN+rVV10", "program": "dft", "known_error": "On layered crystals in our tests, it missed measured formation enthalpies by 0.08 eV per atom and volumes by 1.9% on average. Its competing phases and elements may have used any of our builds. Put on one zero, their energies agreed within 0.13 meV per atom in nine of ten, but about one magnetic run in fifty ended in another state."}, "notes": ["A learned potential took the relaxation's first steps, and DFT finished it. No distortion of lower symmetry was looked for, except any that an order of spins or orbitals brings, so the crystal may be unstable against one.", "The values with spin–orbit coupling rest on a further run, with no atom moved and the spins started along c. All the others leave it out.", "The hull is built from a list of measured and predicted phases of these elements, in the same method. Most of those were relaxed by a learned potential and then loosely by DFT, which in a few left the potential's cell as it was.", "In our tests the cohesive energies of 22 transition metals missed by 0.4 eV per atom on average, and a compound carries its elements' errors in proportion.", "The states at the Fermi level are averaged over about 0.1 eV.", "A label such as S1 counts that element's sites, in the structure's order.", "The formation energy is relative to ferromagnetic fcc Ni, bcc Ta and orthorhombic S₈.", "Without a U, r²SCAN+rVV10 can turn an insulating sulfide or selenide with moments into a metal, as r²SCAN did GaV₄S₈ in our tests, though most such metals had no gap in HSE06 either.", "r²SCAN+rVV10 can give a metal moments that are too large, or that the real one lacks, and can choose the wrong order."], "values": {"formation_energy_eV_per_atom": -1.053, "energy_above_hull_meV_per_atom": 66, "cohesive_energy_eV_per_atom": 5.89, "band_gap_eV": 0.0, "states_at_fermi_level_per_eV_per_atom": 0.18, "unenhanced_sommerfeld_coefficient_mJ_per_K2_per_mol_of_atoms": 0.43, "density_g_per_cm3": 7.88, "volume_Å3_per_atom": 16.52, "magnetic_order": "antiferromagnetic", "kind_of_order_is_decided_in_this_method": true, "net_moment_μB_per_formula_unit": 0.0, "formation_energy_with_spin_orbit_eV_per_atom": -1.047, "band_gap_with_spin_orbit_eV": 0.0, "states_at_fermi_level_with_spin_orbit_per_eV_per_atom": 0.2, "dimensions_of_bonding": 2, "is_polar": false, "nearest_neighbours_Å": {"Ni–S": 2.38, "Ta–S": 2.46}, "neighbours": {"Ni": "6 S at 2.38 Å and 2 Ta at 2.97 Å [NiS₆ octahedron]", "Ta": "6 S (3 at 2.46 and 3 at 2.49 Å), 1 Ni at 2.97 Å and 6 Ta at 3.34 Å [TaS₆ trigonal prism]", "S1": "3 Ni at 2.38 Å and 3 Ta at 2.49 Å", "S2": "3 Ta at 2.46 Å"}, "shortest_distances_of_other_pairs_Å": {"Ni–Ni": 3.34}, "lowest_mixture_of_other_formulas": [{"formula": "NiTa3S6", "space_group": "P6_322", "share_of_atoms": 0.952, "formation_energy_eV_per_atom": -1.174, "structure_is_by_analogy": true}, {"formula": "Ni", "share_of_atoms": 0.048}], "energy_above_that_mixture_meV_per_atom": 66}, "structure": {"cell": {"a": 3.336, "c": 11.994}, "sites": [["Ni", "1a", 0, 0, 0], ["Ta", "2c", 0, 0, 0.2477], ["S", "2d", "1/3", "2/3", 0.116], ["S", "2d", "1/3", "2/3", 0.3758]], "relaxed_in": "r²SCAN+rVV10", "before_relaxation": {"source": "a calculated one from the Materials Project", "space_group": "P-3m1", "cell": {"a": 3.351, "c": 12.34}, "sites": [["Ni", "1a", 0, 0, 0], ["Ta", "2c", 0, 0, 0.2393], ["S", "2d", "1/3", "2/3", 0.113], ["S", "2d", "1/3", "2/3", 0.3649]]}}, "notes_on_the_results": {"notes": ["Through its 6 S, Ni shares faces with 2 Ta, edges with 6 Ni, and corners with 12 Ta. Through its 6 S, Ta shares a face with 1 Ni, edges with 6 Ta, and corners with 6 Ni.", "The strongest bonds, judged by their lengths, form layers, and the shortest contact between those is S–S at 3.55 Å.", "Another structure of this formula, one built by analogy in space group C2/m, lies 40 meV per atom above the crystal.", "In its magnetic order, a distortion strains the crystal by up to 0.3% and shifts atoms by up to 0.06 Å, which is averaged out in the structure that is given. Before that averaging, Ni has 6 S at 2.33 to 2.41 Å.", "It has no gap, as the valence and conduction bands overlap, by at least 0.32 eV.", "With spin–orbit coupling it has no gap, as the valence and conduction bands overlap by at least 0.31 eV. Without it there is none, as they overlap by at least 0.32 eV. The two overlaps come from different k-points, so a change in them needn't all be the coupling's."]}, "run_times": {"relaxation_and_ground_state": ["The learned potential PET-OMat, first guess at the structure, which DFT may not use (7 atoms): 9 s on 4 vCPUs (Intel Xeon).", "r²SCAN+rVV10 single point, 12 runs: from 6 s (7 atoms, 288 k-points, spin-polarised, light settings) to 3.0 min (28 atoms, 144 k-points, spin-polarised, light settings) on 4 vCPUs, summing to 8.1 min.", "r²SCAN+rVV10 single point, 5 runs (spin-polarised, light settings): from 8 s (14 atoms, 144 k-points) to 27 s (14 atoms, 288 k-points) on 16 vCPUs, summing to 76 s.", "r²SCAN+rVV10 relaxation, 2 runs (7 atoms, spin-polarised): 37 s (972 k-points, 5 steps) and 78 s (363 k-points, 8 steps) on 4 vCPUs.", "r²SCAN+rVV10 relaxation, 5 runs: from 5 s (7 atoms, 450 k-points, 7 steps) to 2.0 min (28 atoms, 288 k-points, spin-polarised, 4 steps) on 16 vCPUs, summing to 4.0 min.", "r²SCAN+rVV10 relaxation (14 atoms, 576 k-points, spin-polarised, 2 steps): 3 s on one H100 GPU.", "r²SCAN+rVV10 single point with band energies (28 atoms, 288 k-points, bands at 136 k-points, spin-polarised): 6 s on one H100 GPU.", "r²SCAN+rVV10 single point with band energies, 2 runs (28 atoms, 288 k-points, spin-polarised): 54 s (bands at 19 k-points) and 2.6 min (bands at 34 k-points) on 16 vCPUs (AMD EPYC).", "r²SCAN+rVV10 single point with density of states (28 atoms, 48 k-points, 384-point k-mesh for the density of states, spin-polarised): 50 s on 16 vCPUs (AMD EPYC).", "r²SCAN+rVV10+SOC single point with density of states (28 atoms, 48 k-points, 384-point k-mesh for the density of states): 15 min on 16 vCPUs (AMD EPYC).", "r²SCAN+rVV10+SOC single point with band energies (28 atoms, 48 k-points, bands at 16 k-points): 30 s on one H100 GPU.", "Together these used 7.1 vCPU-hours and 40 s of an H100."]}}